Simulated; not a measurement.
{"material": "amorphous Zn₇₀Si₃₀ oxide", "nominal_atomic_percent": {"O": 56.52, "Si": 13.04, "Zn": 30.43}, "how_its_cells_were_made": "The learned potential PET-MAD-S 1.6 cooled 6 melts of about 100 atoms (starting temperature 3200 to 3800 K) at 71 to 84 K/ps, with its pressure corrected to DFT's, to 45% of their starting temperature, and then to 300 K in a few ps. VASP, in r²SCAN+rVV10 without spin, then relaxed each glass's atoms and volume at 0 K. Springs kept the hot anions from pairing. So fast a quench leaves more disorder than a real glass has, and the composition may really crystallise or unmix.", "cell": "Number 6 of 6. One cell's values scatter about the glass's.", "atoms_in_the_cell": {"O": 56, "Si": 13, "Zn": 30}, "structure": {"method": "A learned potential's quench, last relaxed in r²SCAN+rVV10 by our DFT code.", "cubic_cell_side_angstrom": 10.822, "positions_angstrom": {"O": [[7.11, 2.14, 10.47], [6.5, 5.44, 10.5], [7.18, 1.24, 7.93], [7.95, 10.43, 9.94], [0.56, 7.53, 2.43], [1.93, 8.03, 7.36], [9.56, 2.74, 2.01], [3.0, 9.46, 2.96], [10.04, 2.04, 8.16], [3.95, 9.62, 5.42], [7.16, 3.2, 3.16], [8.24, 8.67, 2.19], [6.47, 9.21, 7.42], [7.69, 0.55, 2.16], [0.05, 4.58, 8.16], [4.94, 1.92, 3.88], [3.68, 4.32, 10.43], [9.27, 9.88, 6.76], [2.87, 2.23, 9.03], [6.83, 5.95, 5.82], [7.03, 6.46, 2.62], [6.57, 3.03, 5.68], [0.94, 2.06, 0.68], [7.01, 7.85, 0.23], [1.1, 0.12, 6.94], [5.27, 10.12, 1.69], [8.3, 8.06, 5.04], [2.72, 4.67, 8.01], [4.95, 4.52, 4.1], [10.08, 9.9, 4.14], [9.38, 1.74, 5.11], [0.45, 10.4, 1.58], [3.57, 6.07, 1.69], [2.88, 0.31, 0.85], [3.39, 8.59, 0.49], [2.45, 7.58, 4.75], [9.23, 6.48, 0.93], [1.79, 1.21, 4.23], [5.15, 3.56, 8.43], [10.16, 8.49, 9.19], [0.62, 4.5, 1.46], [3.33, 9.67, 8.76], [1.57, 6.71, 10.43], [6.82, 10.43, 4.55], [5.1, 7.27, 9.37], [1.05, 0.13, 9.75], [10.81, 7.91, 5.68], [9.58, 5.08, 4.02], [7.71, 7.1, 8.58], [9.87, 3.55, 10.35], [4.31, 0.93, 6.66], [8.25, 4.02, 8.32], [4.99, 7.86, 3.78], [1.29, 5.68, 6.1], [1.39, 2.98, 6.53], [5.46, 0.19, 9.7]], "Si": [[9.62, 8.96, 5.44], [6.65, 6.88, 9.74], [1.35, 4.46, 7.15], [5.88, 3.25, 4.18], [1.44, 7.29, 6.02], [3.71, 9.81, 1.45], [3.63, 8.57, 4.26], [10.64, 3.2, 0.93], [1.23, 0.48, 0.48], [3.61, 3.68, 8.95], [7.89, 7.2, 1.48], [6.95, 0.81, 9.5], [9.75, 3.54, 8.73]], "Zn": [[9.06, 3.28, 3.89], [3.57, 0.57, 9.63], [6.82, 8.63, 3.81], [8.06, 6.09, 4.36], [5.6, 2.2, 7.13], [1.17, 1.6, 8.25], [2.5, 7.98, 9.31], [7.23, 9.96, 0.89], [3.45, 1.41, 5.01], [8.42, 9.05, 8.56], [10.5, 7.09, 10.37], [10.15, 8.93, 2.28], [2.2, 4.98, 0.59], [5.17, 9.19, 8.83], [8.84, 1.06, 6.91], [5.71, 10.42, 6.11], [2.15, 7.45, 1.48], [0.39, 9.66, 8.2], [4.56, 6.04, 0.08], [2.85, 10.11, 6.93], [5.91, 0.55, 3.04], [0.47, 1.57, 5.55], [7.35, 4.46, 6.72], [6.94, 7.54, 6.73], [10.51, 5.84, 2.58], [4.97, 6.02, 3.05], [7.73, 2.34, 1.46], [6.74, 3.8, 9.6], [8.56, 0.42, 3.89], [1.18, 10.54, 3.38]]}}, "density": {"method": "The volume that VASP's r²SCAN+rVV10 gave after the learned potential's quench.", "known_error": "It was 4% from the measured density (root mean square) in 45 oxide glasses and dense films.", "g_per_cm3": 4.22}, "thermal_conductivity": {"method": "Calculated by the harmonic theory of Allen and Feldman, in r²SCAN+rVV10 without spin, by our plane-wave PAW DFT code. That relaxed the cell's atoms again at its volume, to 0.003 eV/Å, and found its force constants by perturbation theory, at 500 eV and Γ. They were interpolated to 4×4×4 wavevectors, with the long-ranged forces of the Born charges. A mode's diffusivity sums its couplings to the others by the heat flux, and we gave that sum's delta function a Gaussian's standard deviation of 1.2 meV, which is four spacings of the lower half of the modes. The modes have Bose–Einstein statistics, and the structure is frozen at every temperature. Anharmonicity, the long free paths of sound waves, any electrons' heat and a film's interfaces are left out.", "known_error": "It usually reads low, and it failed its check on films. For about 55 bulk oxide glasses at room temperature, it gave a median 0.8 of the measured value, and 0.65 to 1.1 for eight in ten. About a quarter of those were measured as diffusivities, which we multiplied by our own heat capacities. For 19 oxide and nitride films the median was 0.8 too, but that range was 0.5 to 1.6, and it predicted the changes between one laboratory's films no better than assuming none. In–Zn and In–Ga–Zn oxides read 0.45 to 0.75, and no oxide of Hf or Zr could be checked. Other temperatures are nearly unchecked, and the cold values can be much lower still, as Si₃N₄'s was at 100 K.", "at_300_k_w_per_m_k": 0.619, "along_x_y_and_z_at_300_k_w_per_m_k": [0.639, 0.584, 0.633], "by_temperature_w_per_m_k": {"100 K": 0.381, "150 K": 0.48, "200 K": 0.543, "250 K": 0.587, "300 K": 0.619, "400 K": 0.659, "500 K": 0.683, "600 K": 0.698}}, "dielectric_response": {"method": "Perturbation theory in r²SCAN+rVV10 by our DFT code, on a shifted 2×2×2 mesh, with the ions' part from the harmonic modes at Γ. One soft mode can dominate that part in a cell.", "known_error": "These weren't themselves checked against measurements. In 356 oxide cells both constants were a median 2% above those of a method in VASP, whose static constant erred by about 25% against measured oxides. That one was 1.6 to 1.8 times too high for five of nine films with much La or Zr, and only 0.4 to 0.6 of the four highest measured constants, those of Nb₂O₅, SrTa₂O₆, LaLuO₃ and a bismuth borate.", "electronic_dielectric_constant": 3.12, "static_dielectric_constant": 9.52, "mean_born_charges_e": {"O": -1.83, "Si": 3.22, "Zn": 2.02}}, "run_times": ["r²SCAN+rVV10 relaxation, perturbation theory with a field and Allen–Feldman sums in our DFT code (99 atoms): 556 s on 16 vCPUs (AMD EPYC)."]}